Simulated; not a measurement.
{"formula": "RbTlCoBr4", "space_group": "P2_1/m", "property": "orbital make-up of the electronic states", "method": {"name": "r²SCAN+U+rVV10 (U = 2.3 eV on Co), with Löwdin's projections of the states", "program": "our DFT code", "known_error": "In our tests on eleven compounds of Cr to Ni, VASP's U, which acts on other orbitals than our DFT code's, gave the d states 1 to 9 points more of the valence edge, in one made the lowest empty state another band's, and moved the d states' centre up by up to 0.4 eV and the anion's p down by up to 0.6 in the five where those were compared, while another choice of orbitals often changes a share by 10 to 60% of itself."}, "notes": ["Our DFT code projects the states on free atoms' orbitals, made orthogonal by Löwdin's method, and our own script averages over energy, so counts and shares are approximate.", "A shell's centre is the mean energy of the middle 80% of its filled states, over all its element's atoms, and its marks are the means around their 10% and 90% points. Its count includes its share of the bonds, so a formally empty shell has one too.", "Energies are from the valence-band top, and states are counted down to −12 eV, or −17 for Rb 4p, Tl 6s, Tl 6p and Br 4p. A shell may have gaps between its marks, so its centre is a mean and needn't be a level. Weight in a distant band can pull a mark far out, and the centre too.", "The U lowers the filled states of the shell that it acts on and raises the empty ones, so these figures depend on its size.", "The shares of the highest filled and the lowest empty state are means over any states that are degenerate with them. Those within 0.3 eV can differ, since a flatter band nearby can outweigh that state.", "The rest of the states lies in shells that aren't named, such as most elements' outer s, or in no orbital, as between the atoms. Most metals' empty p shells aren't projected on, so their neighbours' counts and shares take in part of that weight.", "These states are calculated without spin–orbit coupling, which would split Br 4p, Rb 4p and Tl 6p.", "The remaining notes are on the crystal's structure and ground state.", "In our tests on five chlorides and bromides, the gap in r²SCAN with a U was up to 1.5 eV too narrow.", "r²SCAN+U+rVV10 can choose the wrong magnetic order, or give one to a crystal that really has none."], "caution": "The crystal's structure or ground state is in some doubt; see the notes after the results.", "values": {"filled_shells": {"Rb 4p": {"electrons_per_atom": 6.0, "centre_eV": -9.36, "lower_mark_eV": -9.4, "upper_mark_eV": -9.3}, "Tl 6s": {"electrons_per_atom": 2.0, "centre_eV": -3.26, "lower_mark_eV": -4.5, "upper_mark_eV": -0.4}, "Tl 6p": {"electrons_per_atom": 0.8, "centre_eV": null, "lower_mark_eV": null, "upper_mark_eV": -0.8}, "Co 3d": {"electrons_per_atom": 7.3, "centre_eV": -3.06, "lower_mark_eV": -4.6, "upper_mark_eV": -0.5}, "Br 4p": {"electrons_per_atom": 5.5, "centre_eV": -1.41, "lower_mark_eV": -3.2, "upper_mark_eV": -0.4}}, "shares_within_0.3_eV_of_the_valence_band_top_percent": {"Br 4p": 74, "Co 3d": 17, "Tl 6s": 7, "Tl 6p": 1, "the rest": 1}, "shares_within_0.3_eV_of_the_conduction_band_bottom_percent": {"Co 3d": 82, "Br 4p": 11, "Tl 6p": 2, "the rest": 5}, "shares_of_the_highest_filled_state_percent": {"Br 4p": 66, "Co 3d": 24, "Tl 6s": 9, "the rest": 1}, "shares_of_the_lowest_empty_state_percent": {"Co 3d": 80, "Br 4p": 9, "Tl 6p": 5, "the rest": 6}}, "structure": {"cell": {"a": 7.079, "b": 7.313, "c": 9.435, "beta": 109.57}, "sites": [["Rb", "2e", 0.1992, 0.25, 0.035], ["Tl", "2e", 0.2938, 0.25, 0.5829], ["Co", "2e", 0.7995, 0.25, 0.2226], ["Br", "2e", 0.5746, 0.25, 0.3641], ["Br", "2e", 0.6417, 0.25, 0.951], ["Br", "4f", 0.0255, -0.0059, 0.291]], "relaxed_in": "r²SCAN+U+rVV10 (U = 2.3 eV on Co)", "starting_structure": "a calculated one from the Alexandria database"}, "ground_state": {"method": "r²SCAN+U+rVV10", "program": "our DFT code", "energy_above_hull_meV_per_atom": 8, "magnetic_order": "antiferromagnetic"}, "notes_on_the_results": {"notes": ["Part of Tl 6p lies far down, among the s bands, which pull its lower mark down to −13.8 eV, and can pull its centre too, which comes out at −3.94 eV, so neither is given as a value.", "The highest energy at which Rb 4p holds most of the states is −9.28 eV, and the next band begins 4.50 eV above that.", "The remaining notes are on the crystal's structure and ground state.", "The electrons with a U may settle in several states, and this is the lowest that a search found in this cell."]}, "run_times": {"this_property": ["Our DFT code, r²SCAN+U+rVV10 single point with density of states (28 atoms, 36 k-points, 225-point k-mesh for the density of states, spin-polarised): 11 min on 16 vCPUs (Intel Xeon)."]}}